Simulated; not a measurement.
{"formula": "AlPu3S6", "space_group": "Cmc2_1", "property": "Bader charges", "method": {"name": "r²SCAN, with Bader's analysis of the density", "program": "our DFT code", "known_error": "In our tests on over 100 crystals, our DFT code's and VASP's mean charges of an element differed by 0.01 e in the median, and by about 0.3 e at most, in perchlorates, where our DFT code's match a calculation with all the electrons."}, "notes": ["Sites are numbered by element in the order of the structure's list, and are given only where an element's atoms differ by 0.05 e or more.", "A Bader charge is not an oxidation state: in a salt it's usually smaller, and in an alloy it also counts how the atoms share the space.", "Our own script averages the atoms' charges, and gives any maximum of the density on a bond between two like atoms of a non-metal or metalloid to those atoms.", "The values leave out spin–orbit coupling.", "The remaining notes are on the crystal's structure and ground state.", "A partly filled 5f shell has several states in r²SCAN, and a calculation can end in one that is up to 0.1 eV per atom above the lowest, with another gap and another ranking of the magnetic orders.", "r²SCAN puts the filled 5f levels of plutonium too high and the empty ones too low, so the real gap may be much wider than r²SCAN's.", "r²SCAN can choose the wrong magnetic order, or give one to a crystal that really has none."], "caution": "The crystal's structure or ground state is in some doubt; see the notes after the results.", "values": {"mean_charges_e": {"Al": 2.34, "Pu": 1.86, "S": -1.32}, "charges_of_unlike_sites_e": {"S1": -1.4, "S2": -1.4, "S3": -1.18, "S4": -1.38}, "mean_basin_volumes_Å3": {"Al": 5.3, "Pu": 20.7, "S": 29.1}}, "structure": {"cell": {"a": 10.853, "b": 13.625, "c": 6.558}, "sites": [["Al", "4a", 0, 0.1961, 0], ["Pu", "4a", 0, 0.3937, 0.3878], ["Pu", "8b", 0.1858, 0.1013, 0.4512], ["S", "4a", 0, 0.042, 0.1311], ["S", "4a", 0, 0.214, 0.6589], ["S", "8b", 0.1601, 0.4779, 0.6698], ["S", "8b", 0.1619, 0.2631, 0.1637]], "relaxed_in": "r²SCAN", "starting_structure": "a calculated one from the Alexandria database"}, "ground_state": {"method": "r²SCAN", "program": "our DFT code", "energy_above_hull_meV_per_atom": 0, "magnetic_order": "antiferromagnetic", "kind_of_order_is_decided_in_this_method": false}, "notes_on_the_results": {"notes": ["The remaining notes are on the crystal's structure and ground state.", "The ground state's moments on plutonium are the spins alone, without the orbital moments that spin–orbit coupling brings. The real moments on plutonium, and their order, may be quite different, or they may vanish.", "The ground state's band edges weren't searched for again with spin–orbit coupling, so its gap with that may be too wide."]}, "run_times": {"this_property": ["Our DFT code, r²SCAN single point with Bader charges (40 atoms, 48 k-points, spin-polarised): 4.6 min on 16 vCPUs (Intel Xeon)."]}}